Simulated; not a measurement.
{"step": "Al(CH3CH(CH2)CH3)2(acac)* → Al(CH3CH(CH2)CH3)(acac)* + CH3CH(CH2)CH3*", "abbreviations": {"CH3CH(CH2)CH3": "isobutyl, C4H9", "acac": "acetylacetonate, C5H7O2"}, "face": "Al₃Sc(111)", "about": "Part of a network of reactions for the thermal atomic layer deposition of Al3Sc on itself. The slab was cut from the crystal at rev-vdW-DF2's lattice (a = 4.094 Å), and is 7.3 Å thick, with its lowest 50% of atoms held and Al and Sc outermost. In rev-vdW-DF2 it had the lowest surface energy of 9 endings of 5 low-index faces that aren't polar, each in its smallest cell, at chemical potentials midway between those of the film's equilibria with its two neighbouring solids. In rev-vdW-DF2's tests of this slab with Cl, CO and an adatom, a finer k-mesh than the energies' moved an energy of adsorption by up to 0.03 eV (2.3%), a wider cell (where the site was the same) by 0.04 eV (2.8%), and more held layers by 0.11 eV (7.6%), where the percentages are of those energies' mean size.", "method": "Plane-wave PAW DFT in our DFT code. rev-vdW-DF2 made the structures and vibrations, from starts that learned potentials proposed, and r²SCAN+rVV10, optB88-vdW and RPBE are single points on those structures. optB88-vdW is close kin to rev-vdW-DF2, so their agreement shows little, and RPBE has no dispersion, so it binds large fragments too weakly. A star marks what is adsorbed. Each fragment is alone in its cell on a clean face, where a film that grows is crowded and rough. Energies are electronic, with no zero-point energy unless they say so. The slab is Al84Sc28, with its lowest 56 atoms held, in a cell of 2.03 nm² by 27.5 Å, with a dipole correction. Its k-mesh is 2×2 shifted for structures and 2×2 shifted for energies, which are extrapolated from a Gaussian smearing of 0.2 eV. Each energy had a search for lower electronic states. rev-vdW-DF2's also tested for a magnet, and the other methods have spin only where it found one. Wavenumbers are with the slab held still, so by the reduced mass the stretch of a bond to one of its atoms is too low, by up to about half where that atom is much the lighter. Reactants and products are each at their lowest found, and apart, from runs that aren't among those timed here. Free molecules and solids were relaxed in rev-vdW-DF2 too, in cells and meshes of their own, and each method has one cutoff for them and the slab. Atoms count as bonded within 1.22 times the sum of their covalent radii plus 0.1 Å, and hollows of different stacking aren't told apart.", "search": "The learned potential PET-MAD began 18 scans and 40 guesses with the bonds half made, and refined the lowest, which it also tried at 24 other places. Another learned potential climbed from 32 copies of the lowest tops. DFT tried 3 of the lowest paths, and a lower one may exist. Moves between sites and conformers are taken to be faster than the step. One calculator jumped between all these structures, which is the likely cause of any warning on its trajectory's energy.", "known_errors": ["Against 15 barriers of small molecules on Ru, Rh, Ir and NiAl, derived from measurements (three are those of functionals that match molecular beams, one of them RPBE), the mean absolute error was 0.41 eV (46% of the mean size) in rev-vdW-DF2, 0.50 (55%) in r²SCAN+rVV10, 0.35 (39%) in optB88-vdW and 0.16 (18%) in RPBE. On average rev-vdW-DF2 put the 7 from the gas 0.56 eV (77%) too low, the 5 splittings on the surface 0.29 eV (31%) too low and the 3 recombinations 0.28 eV (22%) too high. In rev-vdW-DF2, 29 differences between them of over 0.2 eV (0.87 on average) were 58% off, and 86% had the right sign. So rev-vdW-DF2 missed our pass mark (0.2 eV and 25%, with differences under 50% off and 85% right in sign). RPBE met it. Trends between faces are barely tested. No measured case had a halogen, a precursor or a large ligand, or was on Mo or a silicide.", "In all 26 whole reactions that were checked against tabulated enthalpies (of metal halides, carbonyls and RuO₄), all four methods put the way from the gaseous precursor to the film too far uphill, by a mean 1.6 to 1.9 eV a molecule (47% to 57% of the mean size). Their spread doesn't show this error, and how it's shared among the steps is unknown.", "A random 162 steps were searched again on PET-MAD alone, about three times as hard and from another seed. In rev-vdW-DF2 its top was over 0.1 eV lower (about 14% of a typical barrier) in 24, and that much higher in 11. Only 10 of the lower ones were converged saddles that lead to the products, and those were at most 0.5 eV lower.", "As a test of the program alone, VASP made r²SCAN+rVV10 single points on the same structures for 1099 steps of smaller fragments without spin. Its barriers differed from our DFT code's by a mean 0.004 eV (0.6% of their mean size), and by at most 0.03."], "outcome": "The top is a saddle that was converged on DFT's forces, with a negative curvature along its mode. DFT relaxations from its two sides gave the structures before and after it. Those could stop at 0.05 eV/Å, so either may be a shelf and no true minimum.", "top_above_the_reactants_eV": {"r²SCAN+rVV10": 1.25, "optB88-vdW": 1.16, "RPBE": 1.27}, "top_above_the_free_molecule_eV": {"r²SCAN+rVV10": -0.45, "optB88-vdW": -0.57, "RPBE": 2.2, "signs": "differ, but only by RPBE's"}, "reaction_energy_eV": {"rev-vdW-DF2": -0.3, "r²SCAN+rVV10": -0.29, "optB88-vdW": -0.26, "RPBE": -0.27, "range": "0.04 eV, 14% of their mean size (0.04 eV without RPBE)", "signs": "agree"}, "rates": {"about": "By transition-state theory, at kT/h over the highest in free energy of the top and the two sides, with no tunnelling, diffusion or count of equivalent paths. Where two fragments meet, a constant is per site, and is to be multiplied by both coverages. The adsorbate's atoms vibrate harmonically on a rigid slab, with imaginary modes and those under 50 cm⁻¹ raised to that, which understates the entropy of what is loosely bound.", "°C": [200, 300, 400], "forward": {"rev-vdW-DF2_zero_point_change_to_the_top_eV": -0.06, "rev-vdW-DF2_prefactor_over_the_top_at_300_°C_per_s": "1.1e+13", "log10_rate_constant_per_s": {"rev-vdW-DF2": [1.4, 3.5, 5.0], "r²SCAN+rVV10": [0.2, 2.5, 4.1], "optB88-vdW": [1.2, 3.3, 4.8], "RPBE": [0.1, 2.4, 4.0], "range": [1.3, 1.1, 1.0], "range_without_RPBE": [1.2, 1.0, 0.9]}}, "backward": {"rev-vdW-DF2_zero_point_change_to_the_top_eV": -0.04, "rev-vdW-DF2_prefactor_over_the_top_at_300_°C_per_s": "3.4e+12", "log10_rate_constant_per_s": {"rev-vdW-DF2": [-2.4, 0.3, 2.1], "r²SCAN+rVV10": [-3.5, -0.7, 1.3], "optB88-vdW": [-2.1, 0.4, 2.3], "RPBE": [-3.4, -0.6, 1.4], "range": [1.4, 1.1, 1.0], "range_without_RPBE": [1.4, 1.1, 1.0]}}, "from_the_gas": {"about": "Of an ideal gas that is trapped at every collision, and then either leaves or takes this step, on 15 sites a nm².", "collisions_per_site_and_s_at_10_Pa": [5200.0, 4700.0, 4400.0], "log10_chance_per_collision": {"rev-vdW-DF2": [-2.0, -3.0, -3.6], "r²SCAN+rVV10": [-2.3, -3.2, -3.8], "optB88-vdW": [-1.1, -2.2, -2.9], "RPBE": [-30.5, -26.5, -23.6], "range": [29.4, 24.3, 20.7], "range_without_RPBE": [1.2, 1.0, 0.9]}}}, "in_rev-vdW-DF2": {"apart": {"Al(CH3CH(CH2)CH3)2(acac)*": "C to 1 Sc (×2); H to 1 Sc (×3); C to 1 Al and 1 Sc; O to 1 Al (×2); C to 1 Al", "Al(CH3CH(CH2)CH3)(acac)*": "Al to 2 Al and 1 Sc; C to 1 Sc (×2); O to 1 Sc; C to 1 Al and 1 Sc; O to 1 Al and 1 Sc", "CH3CH(CH2)CH3*": "C to 1 Al and 1 Sc; C to 1 Sc; H to 1 Sc"}, "along_the_path": {"before": {"eV_against_the_top_on_the_structures_mesh": -1.11, "parting_Al1–C2_Å": 1.99, "bonded": "H to 1 Sc (×2); O to 1 Al (×2); C to 1 Al; C to 1 Al and 1 Sc; C to 1 Sc"}, "top": {"eV_against_the_top_on_the_structures_mesh": 0.0, "parting_Al1–C2_Å": 2.68, "bonded": "Al to 2 Al and 1 Sc; C to 1 Sc (×2); O to 1 Al (×2); C to 1 Al and 1 Sc; H to 1 Sc"}, "after": {"eV_against_the_top_on_the_structures_mesh": -0.6, "parting_Al1–C2_Å": 3.51, "bonded": "Al to 2 Al and 1 Sc; C to 1 Al; O to 1 Al (×2); C to 1 Al and 1 Sc; C to 1 Sc; H to 1 Sc"}}, "at_the_top": {"bonds_to_the_slab_Å": {"Al1–Al(s)": [2.65, 2.97], "Al1–Sc(s)": [2.91], "C2–Sc(s)": [2.56], "O33–Al(s)": [2.0], "C36–Al(s)": [2.28], "C36–Sc(s)": [2.47], "C37–Sc(s)": [2.65], "H40–Sc(s)": [2.18], "O41–Al(s)": [1.91]}, "own_bonds_Å": {"C2–C5": 1.55, "C5–C7": 1.54, "C5–C11": 1.53, "Al1–C15": 1.98, "C15–C18": 1.54, "C18–C20": 1.53, "C18–C24": 1.53, "C28–C32": 1.49, "Al1–O33": 1.87, "C32–O33": 1.39, "C32–C34": 1.36, "C34–C36": 1.49, "C36–C37": 1.53, "Al1–O41": 1.94, "C36–O41": 1.45}, "bader_charge_e": -2.22, "bader_charges_e": {"Al1": 1.65, "C2": -0.53, "C5": 0.08, "C7": 0.02, "C11": 0.01, "C15": -0.65, "C18": 0.08, "C20": 0.01, "C24": 0.03, "C28": 0.02, "C32": 0.44, "O33": -1.44, "C34": -0.12, "C36": -0.08, "C37": -0.02, "O41": -1.43}, "work_function_eV": {"clean": 4.43, "with_it": 3.97}, "d_band_centre_of_the_bonded_atoms_when_clean_eV": 1.96, "largest_move_of_a_slab_atom_Å": 0.24, "wavenumbers_cm-1": "237i 33 34 53 60 67 74 85 98 102 105 128 138 146 163 178 194 209 237 243 246 256 265 274 279 282 294 330 347 354 357 375 385 385 400 421 440 464 489 537 550 624 664 677 780 786 804 813 871 892 895 907 933 935 939 940 956 978 989 1000 1005 1010 1043 1047 1118 1139 1141 1143 1153 1166 1178 1187 1279 1285 1303 1308 1312 1335 1342 1342 1360 1361 1363 1363 1367 1391 1400 1422 1424 1428 1432 1434 1443 1445 1448 1450 1503 1594 2693 2760 2791 2856 2870 2881 2904 2910 2919 2922 2925 2930 2954 2961 2973 2974 2983 2987 2988 2990 2992 2997 3026 3033 3073"}}, "notes": ["Whatever has over nine atoms other than H is in a wider cell than the rest. Each energy is taken against its own cell's clean slab.", "In RPBE the reactant lies above the free molecule at this structure, so that method's rates here mean little.", "No barrier was sought between the gas and its adsorbed state."], "run_times": ["a search for a fragment's poses with the learned potential PET-MAD (153 atoms): 2,008 s on 16 vCPUs (Intel Xeon).", "a search for a step's saddles with the learned potential PET-MAD (153 atoms): 3,411 s on 16 vCPUs (AMD EPYC).", "rev-vdW-DF2 search for a saddle and its ends in our DFT code, with the learned potential PET-MAD choosing the steps, 2 runs (153 atoms): 1,981 to 2,680 s each on 16 vCPUs (AMD EPYC, Intel Xeon).", "rev-vdW-DF2 relaxation of a slab in our DFT code (112 atoms): 53 s on 16 vCPUs (AMD EPYC).", "rev-vdW-DF2 single point on a slab in our DFT code, with a search for lower electronic states, 3 runs (112 to 153 atoms): 47 to 405 s each on 16 vCPUs (AMD EPYC, Intel Xeon).", "r²SCAN+rVV10 single point on a slab in our DFT code, with a search for lower electronic states, 2 runs (112 to 153 atoms): 153 to 329 s each on 16 vCPUs (AMD EPYC, Intel Xeon).", "optB88-vdW single point on a slab in our DFT code, with a search for lower electronic states, 2 runs (112 to 153 atoms): 37 to 99 s each on 16 vCPUs (AMD EPYC).", "RPBE single point on a slab in our DFT code, with a search for lower electronic states, 2 runs (112 to 153 atoms): 37 to 99 s each on 16 vCPUs (AMD EPYC, Intel Xeon).", "searches for saddles and their ends with a learned potential, and not DFT (153 atoms): 13 s on one shared H100.", "rev-vdW-DF2 force constants of an adsorbate by finite differences in our DFT code, 7 runs (153 atoms): 854 to 1,907 s each on 16 vCPUs (AMD EPYC, Intel Xeon)."]}